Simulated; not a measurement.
{"formula": "Co7Ir3", "space_group": "Amm2", "property": "magnetic moments under pressure", "method": {"name": "r²SCAN, from cells of slightly less and more volume with the shape and atoms relaxed, at 0 K", "program": "dft", "known_error": "In our tests of r²SCAN on three strongly magnetic metals, the net moment's fall with pressure was within 12% of the measured one in two of them, but three times too small in YFe₂, and in 29 crystals whose d ln m/d ln V was 1 or more, another meta-GGA found no magnetic order in half, and typically differed by a factor of two in the rest."}, "notes": ["The values leave out spin–orbit coupling.", "The remaining notes are on the crystal's structure and ground state.", "r²SCAN puts the magnetic metals Cr, Fe and Co too low in energy beside many of their compounds, so one that has been made can seem unstable, most of all where that element is among its competing phases.", "r²SCAN can give a metal moments that are too large, or that the real one lacks, and can choose the wrong order."], "values": {"log_moment_slope_with_log_volume": 0.8, "hydrostatic_bulk_modulus_GPa": 214}, "structure": {"cell": {"a": 3.653, "b": 3.636, "c": 18.2}, "sites": [["Co", "2a", 0, 0, 0], ["Co", "2a", 0, 0, 0.1902], ["Co", "2a", 0, 0, 0.3936], ["Co", "2a", 0, 0, 0.597], ["Co", "2b", 0.5, 0, 0.0984], ["Co", "2b", 0.5, 0, 0.288], ["Co", "2b", 0.5, 0, 0.6901], ["Ir", "2a", 0, 0, 0.789], ["Ir", "2b", 0.5, 0, 0.4985], ["Ir", "2b", 0.5, 0, 0.8941]], "relaxed_in": "r²SCAN", "starting_structure": "a calculated one from the Alexandria database"}, "ground_state": {"method": "r²SCAN", "program": "dft", "energy_above_hull_meV_per_atom": 53, "magnetic_order": "ferromagnetic"}, "notes_on_the_results": {"notes": ["With 2% less and more volume (steps of 0.02 in ln V), and the shape and atoms relaxed, in the same magnetic order, the pressure changes by +4.43 and −4.14 GPa, which is a bulk modulus of 214 GPa. Each 1% of volume changes a by 0.30%, b by 0.31% and c by 0.39%.", "The integral of the spin density's size, which is 1.67 μB per atom, changes by −1.63% when squeezed and by +1.56% when stretched, so d ln m/d ln V is 0.80. The net moment changes by −0.277 and +0.257 μB per formula unit."]}, "run_times": {"this_property": ["r²SCAN relaxation in a fixed cell, 6 runs (10 atoms, 720 k-points, spin-polarised): from 74 s to 90 s (both of those: 3 steps) on 16 vCPUs (AMD EPYC), summing to 8.0 min."]}}